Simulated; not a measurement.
{"formula": "Ag5AuF8", "space_group": "I-4", "property": "electric field gradients and quadrupole couplings", "method": {"name": "r²SCAN", "program": "dft", "known_error": "These runs use's own PAW data, which differ from the ground state's."}, "notes": ["The gradients are for atoms at rest. Vzz is the tensor's principal value of largest size. A coupling is the size of eQVzz/h, for the isotope's tabulated quadrupole moment Q (Stone, IAEA, INDC(NDS)-0833, 2021). A site's number counts its element's sites in the structure's order.", "Spin–orbit coupling is left out, which can move the gradients at and beside Au. In our tests it moved some heavy elements' by next to nothing, and Bi's in Bi₂Se₃ by over half.", "The remaining notes are on the crystal's structure and ground state.", "r²SCAN puts Cu's and Ag's filled d levels too high, so such a compound's gap is typically 1 to 2 eV too narrow, and can close."], "caution": "Some of these results are doubtful; see the notes after them.", "values": {"sites": {"Ag1": {"Vzz_1e21_V_per_m2": 6.29, "asymmetry": 0.0}, "Ag2": {"Vzz_1e21_V_per_m2": 5.69, "asymmetry": 0.97}, "Au": {"Vzz_1e21_V_per_m2": -21.8, "asymmetry": 0.0, "Vzz_axis": "along c", "isotope": "197Au", "quadrupole_coupling_size_MHz": 288, "highest_NQR_line_MHz": 144}, "F1": {"Vzz_1e21_V_per_m2": 20.6, "asymmetry": 0.15}, "F2": {"Vzz_1e21_V_per_m2": -4.5, "asymmetry": 0.68}}}, "structure": {"cell": {"a": 7.08, "c": 7.847}, "sites": [["Ag", "2a", 0, 0, 0], ["Ag", "8g", 0.1178, 0.2703, 0.6039], ["Au", "2c", 0, 0.5, 0.25], ["F", "8g", 0.0248, 0.224, 0.2594], ["F", "8g", 0.1128, 0.3146, 0.9223]], "relaxed_in": "r²SCAN", "starting_structure": "a calculated one from the Alexandria database"}, "ground_state": {"method": "r²SCAN", "program": "dft", "energy_above_hull_meV_per_atom": 45, "magnetic_order": "none"}, "notes_on_the_results": {"notes": ["By Löwdin's projections in the DFT code, Au's d orbitals hold 8.90 electrons, and dxy + dx²−y² − (dxz + dyz)/2 − dz² is −0.83, with z along the axis of Vzz. These counts move charge from anions to cations, so they compare only between sites with like neighbours, and to about 0.03 electron. A positive imbalance makes Vzz more positive, but uneven p orbitals, which aren't counted, often outweigh it.", "The gradient at Au is less sure than the known error says. Those of linear gold(I) were 11 to 38% too small, and those of square-planar gold(III) up to 1.9 mm/s off, most of all where the measured one is near zero.", "Where the asymmetry is near 1, Vzz's sign and axis say little."]}, "run_times": {"this_property": ["r²SCAN single point with electric field gradients (14 atoms, 192 k-points): 17 s on 4 vCPUs (Intel Xeon).", "r²SCAN single point (14 atoms, 192 k-points): 28 s on 4 vCPUs (AMD EPYC).", "Together these used 3.0 vCPU-minutes."]}}